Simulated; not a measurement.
{"formula": "ScF3", "space_group": "Pm-3m", "property": "the electronic and static permittivities, Born charges and optical vibrations at Γ", "method": {"name": "the dielectric response, starting from the crystal as relaxed in r²SCAN+D4", "program": "our DFT code", "run_in": "r²SCAN+D4", "as_run": ["Our DFT code calculated the response to a field by perturbation theory in r²SCAN, and the vibrations at Γ from displacements in r²SCAN+D4, for the relaxed crystal."], "by_quantity": ["birefringence: r²SCAN, of the electrons alone, at long wavelengths; in size", "electronic permittivity: r²SCAN", "refractive index: r²SCAN, of the electrons alone, at long wavelengths"], "in_general": "Perturbation theory gives the electronic permittivity and, except in most magnets, the Born charges. Where it can't take the ground state's functional, another stands in. Harmonic vibrations give the ions' part. Against measurements, r²SCAN's electronic permittivity was typically 5% off (HSE06's 2%), at worst 31% high or 66% low, and the top frequency 3%. Across 120 crystals, r²SCAN's static permittivity was typically 4% off below 20, and 21% above. Our DFT code gives the electrons' response and force constants. A repeat uses VASP. Our own scripts take slopes where runs give only forces or Berry phases, impose symmetry and sum rules, find the modes, and apply Gonze and Lee's formulas."}, "notes": ["Our DFT code calculated the response to a field by perturbation theory in r²SCAN, and the vibrations at Γ from displacements in r²SCAN+D4, for the relaxed crystal."], "values": {"electronic_permittivity": "2.12 (in r²SCAN)", "static_permittivity": 7.4, "refractive_index": "1.457 (in r²SCAN)", "birefringence": "0 (in r²SCAN)", "lowest_optical_vibration_at_Γ_in_cm⁻¹": 132, "highest_vibration_at_Γ_without_the_longitudinal_shift_in_cm⁻¹": 473, "highest_vibration_at_Γ_with_the_longitudinal_shift_in_cm⁻¹": 677}, "structure": {"cell": {"a": 4.025}, "sites": [["Sc", "1a", 0, 0, 0], ["F", "3d", 0.5, 0, 0]], "relaxed_in": "r²SCAN+D4", "starting_structure": "a measured one from the Crystallography Open Database"}, "notes_on_the_results": {"notes": ["Electronic permittivity ε∞, with the ions held: 2.12. Well below the gap and above the vibrations, the mean gives a refractive index of 1.457.", "Born charges in e, as means over directions: Sc +3.90, F −1.30 (principal values −2.59, −0.66 and −0.66).", "Static permittivity, with the ions free and the cell held: 7.39. Of the 5.26 that the ions add to the mean, 3.37 comes from the vibration at 197 cm⁻¹ (kinetic energy 63% F and 37% Sc) and 1.89 from that at 473 cm⁻¹ (81% F and 19% Sc). The polar vibrations' mean frequency, weighted by what each adds and taken over inverse squares, is 235 cm⁻¹.", "Optical vibrations at Γ, without the longitudinal shift, in cm⁻¹: 132 (×3), 197* (×3), 473* (×3). Those marked * are infrared-active. The lowest one's kinetic energy is 100% F, and the highest one's 81% F and 19% Sc. With the field that a long polar wave brings, the highest frequency in any direction is 677 cm⁻¹, and that vibration's kinetic energy is 64% F and 36% Sc."]}, "run_times": {"this_calculation": ["Our DFT code, r²SCAN+D4 finite-difference Γ-point phonons with their ground state (4 atoms, 128 k-points): 11 s on 4 vCPUs (Intel Xeon).", "Our DFT code, r²SCAN DFPT permittivity and Born charges with their ground state (4 atoms, 128 k-points): 6 s on 4 vCPUs (Intel Xeon).", "Together these used 68 vCPU-seconds."]}}